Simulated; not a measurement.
{"formula": "Rb2Ga2O(OH)6", "space_group": "Aea2", "property": "relaxed structure and formation energy", "method": {"name": "r²SCAN", "program": "dft", "known_error": "On oxides and halides in our tests, it missed measured formation enthalpies by 0.07 eV per atom and volumes by 1% on average. Its competing phases and elements may have used any of our builds. Put on one zero, their energies agreed within 0.13 meV per atom in nine of ten, but about one magnetic run in fifty ended in another state."}, "notes": ["A learned potential took the relaxation's first steps, and DFT finished it. No distortion of lower symmetry was looked for, except any that an order of spins or orbitals brings, so the crystal may be unstable against one.", "The hull is built from a list of measured and predicted phases of these elements, in the same method. Most of those were relaxed by a learned potential and then loosely by DFT, which in a few left the potential's cell as it was.", "The formation energy leaves out zero-point energy, which matters with so much hydrogen.", "A label such as O1 counts that element's sites, in the structure's order.", "The formation energy is relative to bcc Rb, α-Ga, O₂ molecules and H₂ molecules.", "Our list of phases has no other structure of this formula, so none was compared.", "The gap in r²SCAN is typically 20 to 30% too narrow, by our tests."], "values": {"formation_energy_eV_per_atom": -1.548, "energy_above_hull_meV_per_atom": 0, "cohesive_energy_eV_per_atom": 3.96, "band_gap_eV": 4.51, "gap_is_direct": false, "least_direct_gap_eV": 4.55, "density_g_per_cm3": 3.38, "volume_Å3_per_atom": 12.37, "magnetic_order": "none", "dimensions_of_bonding": 3, "is_polar": true, "nearest_neighbours_Å": {"O–H": 0.97, "Ga–O": 1.8, "Rb–O": 2.85}, "neighbours": {"Rb": "8 O at 2.85 to 3.43 Å [2 more O at 3.85 to 3.86 Å]", "Ga": "4 O (1 at 1.80, 2 at 1.85 and 1 at 1.86 Å) [GaO₄ tetrahedron, angles 105 to 117°]", "O1": "2 Ga at 1.80 Å (130° apart) and 2 Rb at 2.88 Å", "O2": "1 H at 0.97 Å, 1 Ga at 1.85 Å and 3 Rb (1 at 2.90, 1 at 2.99 and 1 at 3.43 Å)", "O3": "1 H at 0.98 Å, 1 Ga at 1.86 Å and 2 Rb at 2.94 and 3.07 Å", "O4": "1 H at 0.98 Å, 1 Ga at 1.85 Å and 2 Rb at 2.85 and 3.25 Å", "H1": "1 O at 0.97 Å, facing 1 O at 2.19 Å (O–H···O 161°)", "H2 and H3": "1 O at 0.98 Å, facing 1 O at 1.82 to 1.84 Å (O–H···O 170 to 174°)"}, "shortest_distances_of_other_pairs_Å": {"Ga–Ga": 3.26, "Rb–Ga": 3.71}, "lowest_mixture_of_other_formulas": [{"formula": "RbOH·H2O", "space_group": "Cmc2_1", "share_of_atoms": 0.655, "formation_energy_eV_per_atom": -1.292, "structure_is_from": "the Materials Project"}, {"formula": "RbGa11O17", "space_group": "P6_3/mmc", "share_of_atoms": 0.244, "formation_energy_eV_per_atom": -2.09, "structure_is_by_analogy": true}, {"formula": "GaO(OH)", "space_group": "Pnma", "share_of_atoms": 0.101, "formation_energy_eV_per_atom": -1.723, "structure_is_from": "the Materials Project"}], "energy_above_that_mixture_meV_per_atom": -19}, "structure": {"cell": {"a": 10.391, "b": 7.803, "c": 10.378}, "sites": [["Rb", "8b", 0.2012, 0.027, 0], ["Ga", "8b", 0.0031, 0.2092, 0.264], ["O", "4a", 0, 0, 0.1901], ["O", "8b", 0.0597, 0.2196, 0.4327], ["O", "8b", 0.1227, 0.3337, 0.1682], ["O", "8b", 0.1508, 0.1721, 0.7535], ["H", "8b", -0.0007, 0.1778, 0.4965], ["H", "8b", 0.1266, 0.453, 0.1976], ["H", "8b", 0.2245, 0.2402, 0.725]], "relaxed_in": "r²SCAN", "before_relaxation": {"source": "a guess, made by putting other elements into another crystal's structure, and relaxing or resizing it with learned potentials", "space_group": "Aea2", "cell": {"a": 10.505, "b": 7.846, "c": 10.454}, "sites": [["Rb", "8b", 0.1983, 0.0244, 0], ["Ga", "8b", 0.006, 0.2078, 0.2655], ["O", "4a", 0, 0, 0.1914], ["O", "8b", 0.0638, 0.2135, 0.4328], ["O", "8b", 0.1249, 0.3311, 0.1706], ["O", "8b", 0.1455, 0.1716, 0.7567], ["H", "8b", 0.0021, 0.1747, 0.495], ["H", "8b", 0.1268, 0.4501, 0.1988], ["H", "8b", 0.2186, 0.2391, 0.7288]]}}, "notes_on_the_results": {"notes": ["Through its 4 O, Ga shares a corner with 1 Ga (Ga–O–Ga 130°). That count leaves out Rb.", "The relaxed crystal is itself among the listed phases, one built by analogy with a form of Rb₂Al₂O₇H₆.", "No moments survive from a start with parallel spins.", "The band gap is indirect, from a point near k = (0.04, 0.71, 0.01) to Γ. The least direct gap lies at Γ. Here k is in the reciprocal axes of the conventional cell."]}, "run_times": {"relaxation_and_ground_state": ["The learned potential PET-MAD, first guess at the structure, which DFT may not use (34 atoms): 13 s on 4 vCPUs (AMD EPYC).", "r²SCAN single point, 2 runs (34 atoms): 8 s (96 k-points) and 29 s (32 k-points, spin-polarised) on 16 vCPUs.", "r²SCAN relaxation (34 atoms, 32 k-points, 5 steps): 11 s on 16 vCPUs (Intel Xeon).", "r²SCAN single point with band energies, 2 runs (34 atoms, 32 k-points): 8 s (bands at 19 k-points) and 25 s (bands at 54 k-points) on 16 vCPUs.", "Together these used 22 vCPU-minutes."]}}